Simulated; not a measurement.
{"material": "Ccce AuSn₄(001) on P4/mbm Hf₃Si₂(100)", "family": "joints between two conductors", "design": {"substrate": "Hf3Si2", "film": "AuSn4", "fit": 1}, "method": "One abrupt interface between two stoichiometric slabs in vacuum, at 0 K, with the film strained to the substrate. Indices are on the axes of each space group's standard setting. Each crystal was relaxed beforehand in r²SCAN+rVV10 in VASP. The learned potential PET-MAD ranked its faces and endings, and with D3 chose the arrangement, and but for magnetic metals and some other magnets set the film's thinning and inner displacements and each slab's far face, which DFT holds as they are. r²SCAN+rVV10 in our DFT code (PAW, 480 eV, dipole correction) relaxed up to 6 Å on each side of the interface, and the same atoms of each slab alone, for up to three pairs of endings. The values are those of the pair with the highest work of separation less the cost of its two cuts, which is the potential's less what the bare slabs gain in DFT.", "check_against_measurements": {"summary": "The works were compared with published values for 30 pairs. The 6 pairs of solid elements, whose values rest on estimated surface energies, were 0.27 J/m² off (root mean square), but the 24 of a metal on a carbide, nitride or boride, mostly measured as liquid drops and then raised by 28% (the median by which the solid metals' calculated surface energies exceed their liquids' measured surface tensions), were 1.3 J/m² too high on average, and their differences hardly beat predicting none (1.15 against 1.26 J/m²). The work functions of 41 faces, nearly all of elements, were 0.31 eV off, and 0.11 eV too low on average. Works between other compounds, and the distance, are unchecked. About a fifth of the library was added after this comparison: most of its magnets, ordered alloys and semimetals, every crystal of over 24 atoms, and those with Pr, Nd or a noble gas.", "properties": {"work of separation": {"bar": "missed, with an error in a change of 1.18 J/m², against a bar of 0.45 and 1.44 for predicting no change", "least_change_taken_as_resolved": "1.45 J/m²"}, "contact potential": {"bar": "missed, with an error in a change of 0.41 eV, against a bar of 0.30 and 0.82 for predicting no change", "least_change_taken_as_resolved": "0.45 eV"}}}, "warnings": ["Nothing tests how far the two crystals would react in time, or whether this interface could be grown. Other faces, endings or oxygen contents can give very different values."], "caution": "Some of these results are doubtful; see the notes after them.", "substrate": {"formula": "Hf3Si2", "space_group": "P4/mbm", "lattice_lengths_A": [6.986, 6.986, 3.644], "face": "(100)", "cells_in_the_ending": 1, "outer_planes_before_relaxing": "Hf, Si at 0.9 Å, Hf at 1.2 Å, Hf at 2.3 Å", "on_the_relaxed_bare_face": "each element's outermost atom lies at a depth of 0.0 Å for Hf and 0.7 Å for Si", "bare_work_function_eV": 3.42}, "film": {"formula": "AuSn4", "space_group": "Ccce", "lattice_lengths_A": [6.533, 11.803, 6.516], "face": "(001)", "cells_in_the_ending": 1, "outer_planes_before_relaxing": "Sn₂, Au at 1.1 Å, Sn₂ at 2.2 Å", "on_the_relaxed_bare_face": "each element's outermost atom lies at a depth of 0.0 Å for Sn and 1.3 Å for Au", "note": "The lattice lengths are the unstrained crystal's, and the bare levels the strained film's.", "bare_work_function_eV": 4.32}, "fit": "2 cells of AuSn₄(001) on 3 of Hf₃Si₂(100), with [1-10] along [010], in 76.4 Å² and 100 atoms; the film is strained by +4.0% and −4.8% in the plane and +0.5% along its normal", "values": {"work_of_separation_J_per_m2": 2.65, "shortest_distance_across_A": 2.49, "contact_potential_eV": 0.9}, "standard_errors": {}, "definitions": {"work_of_separation_J_per_m2": "The energy to part the interface into two relaxed slabs, with the film still strained.", "shortest_distance_across_A": "The shortest distance between an atom of the substrate and one of the film.", "contact_potential_eV": "The film's work function less the substrate's, on the bare faces that join."}, "search": ["the learned potential PET-MAD, with D3's dispersion, relaxed 30 placings of 3 pairs of endings, and has a work of separation of 2.62 J/m² for this one", "Hf₃Si₂ ends, before relaxing and in one cell of its face, in Hf, Si at 0.9 Å, Hf at 1.2 Å, Hf at 2.3 Å", "AuSn₄ ends, before relaxing and in one cell of its face, in Sn₂, Au at 1.1 Å, Sn₂ at 2.2 Å"], "other_endings": ["in the same DFT with Hf₃Si₂ ending in Hf, Si at 0.3 Å, Hf at 1.2 Å, Si at 2.1 Å, which ranks 0.37 J/m² behind: contact potential +0.41 eV and work of separation 2.42 J/m², with a bare work function of 3.91 eV for Hf₃Si₂ and Au–Si nearest across (its joined cell's furthest atom, of Sn, moved 2.07 Å; less sure, for a rearranged joined cell)", "in the same DFT with Hf₃Si₂ ending in Si, Hf at 0.3 Å, Hf at 1.4 Å, Si at 1.8 Å, which ranks 0.78 J/m² behind: contact potential +0.16 eV and work of separation 1.87 J/m², with a bare work function of 4.16 eV for Hf₃Si₂ and Au–Si nearest across (its joined cell's furthest atom, of Sn, moved 2.12 Å; less sure, for a rearranged joined cell and a slab that may have changed form)"], "bonding": "shortest distance across 2.49 Å (Au–Si, the film's atom first); contacts within 1.17 times their covalent radii and 0.7 Å of both atoms' shortest: Au–Si 2.6 per nm² at 2.49–2.51 Å, Sn–Si 5.2 per nm² at 2.66–2.70 Å, Au–Hf 5.2 per nm² at 2.88–3.13 Å, Sn–Hf 22.3 per nm² at 2.88–3.37 Å", "structure": {"cell_A": [[0.0, 6.986, 0.0], [-10.933, 0.0, 0.0], [0.0, 0.0, 40.32]], "symbols": "Si Hf Hf Si Hf Si Hf Hf Si Hf Si Hf Hf Si Hf Si Hf Hf Si Hf Si Hf Hf Si Hf Si Hf Hf Si Hf Si Hf Hf Si Hf Si Hf Hf Si Hf Si Hf Hf Si Hf Si Hf Hf Si Hf Si Hf Hf Si Hf Si Hf Hf Si Hf Sn Sn Au Sn Sn Sn Sn Au Sn Sn Sn Sn Au Sn Sn Sn Sn Au Sn Sn Sn Sn Au Sn Sn Sn Sn Au Sn Sn Sn Sn Au Sn Sn Sn Sn Au Sn Sn", "substrate_atoms": 60, "positions_from_the_learned_potential_A": [[-7.29, 2.73, 7.08], [-5.47, 4.6, 7.49], [-5.47, 1.24, 8.4], [-7.29, 6.12, 8.73], [-7.29, 3.49, 9.69], [-7.29, 0.86, 10.48], [-5.47, 5.78, 10.84], [-5.47, 2.26, 11.92], [-7.29, 4.36, 12.26], [-7.29, 0.0, 13.12], [-7.29, 2.63, 13.99], [-5.47, 4.7, 14.33], [-5.46, 1.21, 15.4], [-7.3, 6.13, 15.72], [-7.31, 3.49, 16.58], [-7.29, 0.85, 17.47], [-5.47, 5.8, 17.75], [-5.46, 2.26, 18.76], [-7.19, 4.32, 19.13], [-7.07, 6.92, 20.15], [-3.64, 2.73, 7.08], [-1.82, 4.6, 7.49], [-1.82, 1.24, 8.4], [-3.64, 6.12, 8.73], [-3.65, 3.49, 9.69], [-3.64, 0.86, 10.48], [-1.82, 5.78, 10.84], [-1.82, 2.26, 11.92], [-3.64, 4.36, 12.26], [-3.64, 0.0, 13.12], [-3.64, 2.63, 13.99], [-1.82, 4.7, 14.33], [-1.81, 1.21, 15.41], [-3.63, 6.12, 15.73], [-3.61, 3.49, 16.58], [-3.62, 0.85, 17.48], [-1.83, 5.78, 17.83], [-1.85, 2.29, 18.87], [-3.76, 4.33, 19.14], [-3.84, 6.93, 20.18], [-10.93, 2.73, 7.08], [-9.11, 4.6, 7.49], [-9.11, 1.24, 8.4], [-0.0, 6.12, 8.73], [-0.0, 3.49, 9.69], [-10.93, 0.86, 10.48], [-9.11, 5.78, 10.84], [-9.11, 2.26, 11.92], [0.0, 4.36, 12.26], [0.0, 0.0, 13.12], [0.0, 2.63, 13.99], [-9.11, 4.7, 14.33], [-9.12, 1.21, 15.41], [-0.0, 6.12, 15.76], [-0.02, 3.49, 16.6], [-0.01, 0.86, 17.54], [-9.1, 5.78, 17.81], [-9.1, 2.31, 18.79], [-10.93, 4.32, 19.18], [-10.91, 0.02, 20.24], [-5.09, 6.55, 33.21], [-5.75, 2.57, 33.24], [-2.68, 6.31, 32.02], [-1.57, 1.83, 31.36], [-9.26, 0.3, 31.38], [-4.43, 0.02, 30.02], [-6.39, 2.1, 30.04], [-10.88, 1.06, 29.06], [-2.55, 1.25, 27.92], [-8.27, 0.88, 27.93], [-5.29, 6.49, 26.87], [-5.54, 2.63, 26.88], [-2.72, 6.31, 25.72], [-1.83, 1.91, 24.88], [-8.88, 0.24, 24.9], [-4.41, 0.17, 23.32], [-5.74, 2.29, 21.76], [-10.82, 1.02, 23.11], [-2.13, 1.75, 21.76], [-8.71, 1.77, 21.64], [-10.56, 3.05, 33.21], [-0.28, 6.06, 33.24], [-8.15, 2.81, 32.02], [-7.04, 5.33, 31.36], [-3.8, 3.79, 31.38], [-9.9, 3.51, 30.02], [-0.92, 5.6, 30.04], [-5.41, 4.55, 29.06], [-8.02, 4.74, 27.92], [-2.8, 4.37, 27.93], [-10.75, 2.99, 26.87], [-0.07, 6.12, 26.88], [-8.08, 2.81, 25.88], [-6.91, 5.05, 24.39], [-3.94, 3.95, 24.58], [-9.71, 3.57, 23.84], [-0.93, 5.56, 23.68], [-5.55, 5.1, 21.75], [-8.99, 4.79, 21.03], [-1.95, 4.71, 21.01]], "relaxed_positions_A": [[-7.29, 2.73, 7.08], [-5.47, 4.6, 7.49], [-5.47, 1.24, 8.4], [-7.29, 6.12, 8.73], [-7.29, 3.49, 9.69], [-7.29, 0.86, 10.48], [-5.47, 5.78, 10.84], [-5.47, 2.26, 11.92], [-7.29, 4.36, 12.26], [-7.29, 0.0, 13.12], [-7.29, 2.63, 13.99], [-5.47, 4.7, 14.33], [-5.46, 1.21, 15.43], [-7.29, 6.12, 15.75], [-7.29, 3.48, 16.6], [-7.28, 0.86, 17.51], [-5.46, 5.79, 17.8], [-5.46, 2.29, 18.86], [-7.27, 4.31, 19.14], [-7.14, 6.98, 20.15], [-3.64, 2.73, 7.08], [-1.82, 4.6, 7.49], [-1.82, 1.24, 8.4], [-3.64, 6.12, 8.73], [-3.65, 3.49, 9.69], [-3.64, 0.86, 10.48], [-1.82, 5.78, 10.84], [-1.82, 2.26, 11.92], [-3.64, 4.36, 12.26], [-3.64, 0.0, 13.12], [-3.64, 2.63, 13.99], [-1.82, 4.7, 14.33], [-1.82, 1.21, 15.44], [-3.64, 6.12, 15.76], [-3.63, 3.48, 16.61], [-3.64, 0.86, 17.52], [-1.82, 5.8, 17.86], [-1.81, 2.31, 18.87], [-3.66, 4.31, 19.14], [-3.78, 6.99, 20.17], [-10.93, 2.73, 7.08], [-9.11, 4.6, 7.49], [-9.11, 1.24, 8.4], [-0.0, 6.12, 8.73], [-0.0, 3.49, 9.69], [-10.93, 0.86, 10.48], [-9.11, 5.78, 10.84], [-9.11, 2.26, 11.92], [0.0, 4.36, 12.26], [0.0, 0.0, 13.12], [0.0, 2.63, 13.99], [-9.11, 4.7, 14.33], [-9.11, 1.21, 15.44], [0.0, 6.12, 15.78], [-0.01, 3.49, 16.61], [-0.0, 0.87, 17.54], [-9.1, 5.8, 17.84], [-9.12, 2.32, 18.84], [-10.92, 4.33, 19.19], [-10.91, 0.08, 20.26], [-5.17, 6.52, 33.49], [-5.83, 2.55, 33.52], [-2.76, 6.28, 32.3], [-1.65, 1.81, 31.64], [-9.35, 0.27, 31.66], [-4.51, -0.0, 30.3], [-6.47, 2.08, 30.32], [-10.96, 1.04, 29.34], [-2.63, 1.23, 28.2], [-8.35, 0.86, 28.21], [-5.37, 6.47, 27.15], [-5.62, 2.6, 27.16], [-2.76, 6.32, 26.11], [-1.88, 1.85, 25.04], [-9.09, 0.27, 25.07], [-4.75, -0.73, 23.06], [-5.6, 2.08, 21.91], [-10.91, 1.02, 23.16], [-2.18, 1.82, 21.8], [-8.71, 1.81, 21.74], [-10.64, 3.03, 33.49], [-0.36, 6.04, 33.52], [-8.23, 2.79, 32.3], [-7.12, 5.31, 31.64], [-3.88, 3.77, 31.66], [-9.98, 3.49, 30.3], [-1.0, 5.57, 30.32], [-5.49, 4.53, 29.34], [-8.1, 4.72, 28.2], [-2.88, 4.35, 28.21], [-10.83, 2.97, 27.15], [-0.15, 6.1, 27.16], [-8.21, 2.79, 26.17], [-6.9, 5.22, 24.87], [-4.41, 3.33, 24.36], [-9.63, 3.62, 23.97], [-1.11, 5.57, 23.96], [-5.48, 4.73, 20.82], [-9.03, 4.82, 21.07], [-1.86, 4.77, 21.06]], "largest_force_eV_per_A": 0.054}, "notes_on_the_results": {"warnings": ["The joined cell has rearranged, moving an atom of Sn in AuSn₄ by 2.1 Å, and another search could end elsewhere."]}, "run_times": ["structure search with the learned potential PET-MAD and D3 (100 atoms): 179 s on 16 vCPUs (Intel Xeon).", "r²SCAN+rVV10 relaxation of a slab in our DFT code, 7 runs (40 to 100 atoms): 85 to 581 s each on 16 vCPUs (Intel Xeon).", "r²SCAN+rVV10 single point of a slab in our DFT code, 7 runs (40 to 100 atoms): 66 to 764 s each on 16 vCPUs (AMD EPYC, Intel Xeon)."]}